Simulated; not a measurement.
{"formula": "NiPtAl2", "space_group": "P4/mmm", "property": "Bader charges", "method": {"name": "r²SCAN, with Bader's analysis of the density", "program": "our DFT code", "known_error": "In our tests on over 100 crystals, our DFT code's and VASP's mean charges of an element differed by 0.01 e in the median, and by about 0.3 e at most, in perchlorates, where our DFT code's match a calculation with all the electrons."}, "notes": ["A Bader charge is not an oxidation state: in a salt it's usually smaller, and in an alloy it also counts how the atoms share the space.", "Our own script averages the atoms' charges, and gives any maximum of the density on a bond between two like atoms of a non-metal or metalloid to those atoms.", "Electrons between the atoms, as in an electride, count as an atom's unless the density has a maximum there.", "The values leave out spin–orbit coupling."], "caution": "The crystal's structure or ground state is in some doubt; see the notes after the results.", "structure": {"cell": {"a": 2.968, "c": 5.935}, "sites": [["Ni", "1a", 0, 0, 0], ["Pt", "1b", 0, 0, 0.5], ["Al", "2h", 0.5, 0.5, 0.2302]], "relaxed_in": "r²SCAN", "starting_structure": "a calculated one from the Materials Project"}, "values": {"mean_charges_e": {"Ni": -1.72, "Pt": -2.21, "Al": 1.97}, "mean_basin_volumes_Å3": {"Ni": 17.6, "Pt": 23.5, "Al": 5.6}}, "ground_state": {"method": "r²SCAN", "program": "our DFT code", "energy_above_hull_meV_per_atom": 64, "magnetic_order": "none"}, "notes_on_the_results": {"notes": ["The remaining notes are on the crystal's structure and ground state.", "Another structure of this formula, one from Alexandria in space group Fm-3m, lies 25 meV per atom below the crystal."]}, "run_times": {"this_property": ["Our DFT code, r²SCAN single point with Bader charges (4 atoms, 3,872 k-points): 31 s on 4 vCPUs (Intel Xeon)."]}}